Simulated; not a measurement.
{"material": "amorphous SiO₂/largely crystalline HfO₂ with an oxide layer of 50% Bi and 50% Ca", "family": "dipole layers between amorphous silica and largely crystalline hafnia", "design": {"dopant": "Ca", "codopant": "Bi", "share": 50}, "added_cations_1e14_per_cm2": {"Bi": 3.63, "Ca": 3.63}, "method": "Learned potentials made this structure. NEP89 quenched the two films, and PET-MAD relaxed them, and then, with every mass set to 25 u, melted the middle of the stack at 5000 K, held it at 3200 K for 4.5 ps, cooled it to 1400 K in 9 ps and then to 100 K, and relaxed it. r²SCAN at 500 eV (PAW, Γ point, dipole correction) then relaxed it for up to 12 steps, towards 0.12 eV/Å. Atoms tagged 0 stayed where the potentials put them, and those tagged 2 moved as one body. The undoped stacks' and crystalline oxides' values were calculated beforehand in the DFT code, with the same PAW files. A threshold shift is the vacuum step of a blank, which is the same stack with a layer of HfO₂, less this stack's.", "check_against_measurements": "This method missed its check: for six elements, differences between mean shifts were 0.32 V off, where 0.25 was allowed and predicting no change gives 0.44. That supports a large change's direction, and not its size. The other quantities are unchecked. No measured shift was compared for Bi. No measured shift was compared for Ca.", "limits": "There is no silicon channel, gate metal or fixed charge, and the layer was put at the interface by hand. The potentials have no explicit long-range electrostatics. PET-MAD's energies favour large dipoles more than r²SCAN's do, so it probably exaggerates differences between layers. The slab's free faces can set its gap. The melt's height is fixed by an assumed volume for each oxide, which the added thickness mostly repeats.", "note": "This is one small glass. Its step scatters from glass to glass by 0.6 to 1.2 V, depending on the layer, so only the mean of many is a prediction. A state's shares are as the DFT code divides it among the atoms, and another division would give other shares.", "zero_of_the_shifts": "The blank only adds HfO₂ to HfO₂, which should shift nothing, yet its vacuum step lies 0.26 ± 0.05 V from that of the stack with no layer, for an unknown cause. So the zero of these shifts is unsure by about that much, and those from the blank were mostly more negative than the measured ones.", "threshold_shift_of_all_cells_V": {"mean": -0.897, "standard_error": 0.081, "cells": 127, "mean_from_the_stack_with_no_layer": -0.626}, "r2SCAN": {"vacuum_step_hafnia_less_silica_eV": 0.578, "slab_gap_eV": 3.378, "highest_filled_state_shares": {"O": 0.95, "Si": 0.0, "Hf": 0.04, "Bi": 0.0, "Ca": 0.0}, "lowest_empty_state_shares": {"O": 0.53, "Si": 0.13, "Hf": 0.0, "Bi": 0.33, "Ca": 0.01}, "threshold_shift_V": -2.407, "largest_force_left_eV_per_angstrom": 0.06, "dopants": {"Bi": {"effective_coordination_number": 3.06, "oxygen_bond_angstrom": 2.123, "share_of_its_oxygens_on_Si": 0.54, "share_of_its_oxygens_on_Hf": 0.46}, "Ca": {"effective_coordination_number": 4.35, "oxygen_bond_angstrom": 2.283, "share_of_its_oxygens_on_Si": 0.71, "share_of_its_oxygens_on_Hf": 0.36}}, "Si_O_Si_bridges": 40, "oxygens_on_one_Si": 15, "O_O_bonds": 0}, "structure_from_the_learned_potentials": {"cell_angstrom": [10.5, 10.5, 29.0], "elements": "O O Si O O Si O O O O Si Si O Si O O Si Si Si O Si O O O Si Si O O O O Si Si O O O O Si O O O O O Si O Si Si O Si O O O O Si O O O O O O O O Si O Si Si Si O O Si O O O O O Hf O O O O O O Hf Hf Hf Hf O Hf Hf O O O O O O O Hf O Hf O O O O O O Hf O Hf Hf O O Hf O Hf O O O O O Hf Hf Hf O O Hf O O O Hf O O O Hf Hf O O Hf O O O O Hf Hf O O O O Bi Bi Bi O O O Ca Ca O O O Ca Bi O Ca O", "tags": "100111001101111001110010100101000110100000010100001100010110011111110101211221212111122111112222212112211222112221221111111122221112212212112222111111111111111111", "positions_angstrom": [[2.228, 5.792, 11.734], [4.109, 6.675, 7.337], [1.584, 4.051, 7.861], [1.44, 10.472, 19.096], [8.743, 6.794, 11.666], [2.63, 4.49, 10.89], [2.352, 7.379, 5.584], [8.678, 5.124, 7.478], [4.951, 2.805, 8.998], [8.941, 3.295, 9.574], [1.629, 8.667, 6.305], [10.031, 7.862, 11.709], [3.951, 2.706, 20.244], [0.606, 8.891, 9.09], [5.54, 0.516, 9.959], [1.655, 8.47, 7.931], [7.398, 9.168, 8.394], [6.2, 4.35, 14.126], [4.054, 9.277, 14.222], [4.158, 4.773, 10.51], [3.836, 0.393, 6.162], [2.869, 3.189, 7.393], [2.23, 6.119, 14.524], [0.127, 3.354, 7.696], [1.428, 5.932, 13.174], [7.943, 5.652, 6.114], [7.91, 9.407, 5.294], [0.272, 1.879, 12.422], [6.96, 10.434, 7.474], [2.972, 1.289, 10.086], [5.672, 6.67, 7.757], [6.789, 10.482, 5.853], [5.194, 10.15, 5.612], [0.17, 10.36, 9.122], [6.5, 9.946, 12.137], [5.534, 3.272, 6.519], [1.231, 2.975, 13.062], [0.074, 8.82, 5.817], [6.182, 8.06, 8.453], [6.534, 6.389, 6.426], [7.602, 4.289, 5.241], [2.514, 9.981, 5.91], [3.943, 3.288, 6.163], [6.887, 4.651, 15.592], [9.007, 8.393, 6.02], [6.902, 0.241, 10.782], [3.984, 0.674, 7.768], [2.973, 6.073, 6.331], [8.116, 2.613, 7.144], [3.692, 1.853, 5.409], [8.734, 4.079, 12.042], [1.738, 4.179, 9.526], [9.042, 3.619, 7.992], [3.614, 4.779, 5.509], [7.008, 1.477, 5.208], [6.767, 5.454, 12.998], [8.846, 6.849, 5.467], [2.464, 3.235, 11.936], [9.074, 5.82, 14.112], [8.65, 8.45, 7.618], [5.913, 5.393, 8.725], [4.288, 1.31, 9.24], [7.774, 1.572, 11.161], [8.004, 3.171, 10.921], [5.392, 4.18, 9.669], [8.373, 5.57, 12.69], [0.249, 7.761, 10.147], [6.59, 3.868, 10.675], [7.038, 2.917, 5.978], [7.763, 9.692, 9.855], [1.665, 5.462, 7.083], [5.409, 8.26, 14.166], [0.435, 6.069, 23.785], [1.133, 5.049, 19.116], [10.329, 3.693, 18.503], [8.075, 7.81, 21.776], [5.355, 0.815, 21.972], [9.32, 9.382, 20.191], [8.12, 2.559, 23.731], [5.354, 4.022, 18.61], [0.43, 2.569, 23.79], [3.312, 7.801, 19.62], [7.826, 7.844, 19.736], [2.094, 1.938, 16.47], [3.11, 4.346, 19.158], [0.428, 9.572, 23.792], [6.827, 4.31, 23.358], [2.032, 9.226, 17.01], [9.894, 5.33, 17.045], [3.988, 8.251, 17.759], [6.772, 9.916, 16.484], [9.447, 6.411, 19.981], [8.075, 4.308, 21.773], [8.119, 9.556, 23.737], [5.354, 4.315, 21.968], [1.577, 7.82, 23.363], [0.105, 0.817, 21.974], [3.252, 1.001, 19.478], [2.825, 7.826, 21.776], [1.234, 0.231, 15.933], [3.568, 9.042, 12.648], [8.075, 0.807, 21.778], [5.354, 7.818, 21.97], [9.974, 2.446, 20.088], [8.845, 9.536, 16.655], [0.102, 7.82, 21.976], [4.239, 2.566, 22.257], [6.826, 7.811, 23.361], [2.998, 8.7, 15.299], [8.255, 3.863, 18.612], [1.575, 0.82, 23.366], [8.124, 6.054, 23.731], [9.49, 2.564, 22.26], [3.318, 0.297, 17.455], [5.678, 2.563, 23.785], [2.871, 9.571, 23.736], [3.936, 6.002, 20.114], [2.131, 2.555, 18.514], [6.886, 4.396, 19.86], [10.14, 0.525, 19.524], [10.37, 6.851, 18.237], [5.285, 1.159, 18.63], [6.657, 6.246, 19.853], [5.362, 9.803, 17.849], [2.826, 4.318, 21.772], [2.876, 6.07, 23.726], [2.873, 2.573, 23.734], [9.492, 6.064, 22.259], [3.973, 9.638, 20.113], [0.526, 7.223, 12.828], [8.542, 7.798, 17.86], [9.488, 9.567, 22.263], [6.824, 0.81, 23.363], [6.428, 9.101, 19.267], [5.682, 6.064, 23.782], [4.243, 6.067, 22.254], [8.918, 10.221, 14.854], [0.104, 4.315, 21.974], [4.008, 2.609, 16.146], [0.287, 2.842, 16.787], [1.58, 4.318, 23.361], [4.238, 9.567, 22.261], [5.677, 9.563, 23.789], [2.825, 0.824, 21.779], [4.604, 4.638, 14.192], [9.217, 0.54, 17.827], [3.953, 6.123, 15.713], [9.08, 4.221, 15.47], [5.848, 2.623, 17.117], [3.146, 5.088, 17.327], [0.644, 4.474, 13.304], [1.932, 2.408, 14.394], [0.27, 10.422, 13.748], [4.136, 2.359, 13.8], [1.61, 7.798, 18.707], [4.56, 0.269, 14.471], [9.8, 9.369, 12.036], [6.874, 0.331, 14.269], [5.359, 8.096, 12.094], [0.155, 8.427, 16.759], [0.85, 1.646, 10.23], [6.406, 2.769, 13.794]]}, "structure_after_r2SCAN": {"cell_angstrom": [10.5, 10.5, 29.0], "elements": "O O Si O O Si O O O O Si Si O Si O O Si Si Si O Si O O O Si Si O O O O Si Si O O O O Si O O O O O Si O Si Si O Si O O O O Si O O O O O O O O Si O Si Si Si O O Si O O O O O Hf O O O O O O Hf Hf Hf Hf O Hf Hf O O O O O O O Hf O Hf O O O O O O Hf O Hf Hf O O Hf O Hf O O O O O Hf Hf Hf O O Hf O O O Hf O O O Hf Hf O O Hf O O O O Hf Hf O O O O Bi Bi Bi O O O Ca Ca O O O Ca Bi O Ca O", "tags": "100111001101111001110010100101000110100000010100001100010110011111110101211221212111122111112222212112211222112221221111111122221112212212112222111111111111111111", "positions_angstrom": [[2.189, 6.012, 11.619], [4.109, 6.675, 7.337], [1.584, 4.051, 7.861], [1.1, 11.018, 19.002], [8.641, 7.03, 11.567], [2.562, 4.646, 10.86], [2.352, 7.379, 5.584], [8.678, 5.124, 7.478], [4.866, 2.86, 8.97], [8.884, 3.353, 9.573], [1.629, 8.667, 6.305], [9.92, 8.102, 11.599], [3.705, 3.163, 20.169], [0.584, 8.995, 9.018], [5.567, 0.605, 9.925], [1.655, 8.47, 7.931], [7.398, 9.168, 8.394], [6.037, 4.705, 14.047], [3.745, 9.576, 14.044], [4.108, 4.851, 10.493], [3.836, 0.393, 6.162], [2.869, 3.189, 7.393], [2.076, 6.364, 14.407], [0.127, 3.354, 7.696], [1.329, 6.202, 13.029], [7.943, 5.652, 6.114], [7.91, 9.407, 5.294], [0.147, 2.094, 12.474], [6.96, 10.434, 7.474], [2.959, 1.31, 10.092], [5.672, 6.67, 7.757], [6.789, 10.482, 5.853], [5.194, 10.15, 5.612], [0.209, 10.48, 8.963], [6.449, 10.029, 12.122], [5.534, 3.272, 6.519], [1.051, 3.28, 13.03], [0.074, 8.82, 5.817], [6.182, 8.06, 8.453], [6.534, 6.389, 6.426], [7.602, 4.289, 5.241], [2.514, 9.981, 5.91], [3.943, 3.288, 6.163], [6.705, 5.072, 15.498], [9.007, 8.393, 6.02], [6.905, 0.3, 10.78], [3.984, 0.674, 7.768], [2.973, 6.073, 6.331], [8.116, 2.613, 7.144], [3.692, 1.853, 5.409], [8.613, 4.28, 11.986], [1.712, 4.265, 9.498], [9.042, 3.619, 7.992], [3.614, 4.779, 5.509], [7.008, 1.477, 5.208], [6.648, 5.725, 12.858], [8.846, 6.849, 5.467], [2.333, 3.413, 11.919], [8.946, 6.095, 14.008], [8.65, 8.45, 7.618], [5.913, 5.393, 8.725], [4.273, 1.343, 9.239], [7.771, 1.642, 11.187], [7.952, 3.252, 10.93], [5.33, 4.211, 9.675], [8.268, 5.799, 12.589], [0.13, 7.902, 10.058], [6.493, 3.845, 10.688], [7.038, 2.917, 5.978], [7.75, 9.737, 9.842], [1.665, 5.462, 7.083], [5.131, 8.595, 14.173], [0.168, 6.532, 23.701], [0.9, 5.55, 19.028], [10.054, 4.198, 18.496], [7.808, 8.273, 21.692], [5.088, 1.278, 21.887], [9.047, 9.818, 20.094], [7.853, 3.022, 23.647], [5.086, 4.498, 18.526], [0.163, 3.032, 23.706], [2.979, 8.26, 19.545], [7.547, 8.301, 19.666], [1.836, 2.383, 16.455], [2.877, 4.799, 19.086], [0.161, 10.035, 23.707], [6.561, 4.773, 23.274], [1.736, 9.663, 16.89], [9.628, 5.766, 16.979], [3.666, 8.674, 17.658], [6.41, 10.365, 16.408], [9.172, 6.845, 19.881], [7.809, 4.771, 21.689], [7.853, 10.018, 23.653], [5.088, 4.778, 21.884], [1.31, 8.283, 23.278], [-0.162, 1.28, 21.89], [2.948, 1.462, 19.442], [2.558, 8.289, 21.691], [0.962, 0.702, 15.846], [3.376, 9.153, 12.477], [7.808, 1.27, 21.694], [5.088, 8.281, 21.886], [9.68, 2.907, 20.012], [8.482, 9.919, 16.578], [-0.164, 8.283, 21.891], [3.973, 3.028, 22.173], [6.559, 8.273, 23.277], [2.633, 9.114, 15.124], [7.962, 4.323, 18.552], [1.308, 1.283, 23.281], [7.858, 6.517, 23.647], [9.224, 3.027, 22.176], [3.014, 0.716, 17.395], [5.412, 3.026, 23.701], [2.604, 10.034, 23.652], [3.656, 6.482, 20.015], [1.92, 3.032, 18.456], [6.608, 4.868, 19.817], [9.781, 0.992, 19.408], [10.087, 7.315, 18.146], [4.99, 1.59, 18.573], [6.373, 6.708, 19.789], [5.033, 10.228, 17.808], [2.559, 4.781, 21.688], [2.609, 6.533, 23.642], [2.606, 3.036, 23.65], [9.226, 6.527, 22.175], [3.678, 10.083, 20.006], [0.446, 7.5, 12.696], [8.239, 8.213, 17.773], [9.222, 10.03, 22.179], [6.557, 1.273, 23.278], [6.142, 9.542, 19.197], [5.415, 6.526, 23.698], [3.976, 6.53, 22.17], [8.573, 10.49, 14.732], [-0.162, 4.778, 21.89], [3.812, 2.976, 16.101], [-0.001, 3.254, 16.825], [1.313, 4.78, 23.276], [3.971, 10.03, 22.177], [5.411, 10.026, 23.705], [2.559, 1.287, 21.695], [4.457, 5.049, 14.09], [8.85, 0.943, 17.713], [3.758, 6.482, 15.66], [8.851, 4.571, 15.457], [5.629, 3.029, 17.124], [2.868, 5.464, 17.204], [0.471, 4.791, 13.054], [1.728, 2.944, 14.437], [-0.003, 10.606, 13.777], [3.917, 2.776, 13.816], [1.285, 8.324, 18.62], [4.21, 0.598, 14.16], [9.762, 9.638, 11.868], [6.541, 0.669, 14.193], [5.231, 8.217, 12.126], [-0.153, 8.879, 16.626], [0.84, 1.567, 10.385], [6.215, 3.112, 13.769]]}, "run_times": ["melt and quench of 2 cells with the learned potential PET-MAD, 64 runs (162 atoms): 3,067 to 6,773 s each on 4 vCPUs (AMD EPYC, Intel Xeon).", "r²SCAN relaxation, 128 runs (162 atoms): 112 to 903 s each on 16 vCPUs (AMD EPYC, Intel Xeon).", "HSE06 single point, 4 runs (162 atoms): 463 to 796 s each on 16 vCPUs (AMD EPYC)."]}